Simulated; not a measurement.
{"formula": "TlI", "space_group": "Fm-3m", "property": "band gap", "method": {"name": "HSE06, without phonons or spin–orbit coupling, but for the values that name the coupling", "program": "dft", "known_error": "In our tests on ten halides of Tl or Pb, HSE06 without spin–orbit coupling missed the measured gap by 0.3 eV on average, either way."}, "notes": ["The change that spin–orbit coupling makes to the gap is from HSE06 made self-consistent with it.", "In our tests on five halides of Tl or Pb, HSE06's gap with the coupling was 0.4 to 1.0 eV narrower than the measured one.", "The remaining notes are on the crystal's structure and ground state.", "A real form can lie above another if it is made at high pressure or temperature. DFT can also misrank two forms, as r²SCAN puts rutile above anatase, and hcp Co above bcc."], "values": {"band_gap_eV": 2.59, "gap_type": "direct", "valence_top_at": "L", "conduction_bottom_at": "L", "least_direct_gap_eV": 2.59, "band_gap_with_spin_orbit_eV": 2.22, "least_direct_gap_with_spin_orbit_eV": 2.22}, "measured": ["Measured on TlI (Cmcm): band gap 2.79 eV.", "Measured on TlI (Cmcm): band gap 2.8 eV.", "Measured on TlI (Cmcm): band gap 2.87 eV (single crystal, 2 K, polarised reflectance)."], "structure": {"cell": {"a": 6.953}, "sites": [["Tl", "4a", 0, 0, 0], ["I", "4b", 0.5, 0.5, 0.5]], "relaxed_in": "r²SCAN+rVV10", "starting_structure": "a calculated one from the Materials Project"}, "ground_state": {"method": "r²SCAN+rVV10", "program": "dft", "energy_above_hull_meV_per_atom": 20, "band_gap_eV": 2.26, "band_gap_with_spin_orbit_eV": 1.9, "magnetic_order": "none"}, "notes_on_the_results": {"notes": ["The remaining notes are on the crystal's structure and ground state.", "The crystal lies 20 meV per atom above another structure of this formula, a measured one (COD 9008981) in space group Cmcm."]}, "run_times": {"this_property": ["HSE06 single point with band energies (2 atoms, 5×5×5 k-mesh, bands at 1 k-point): 8 s on 16 vCPUs (AMD EPYC).", "HSE06 single point (2 atoms, 4×4×4 k-mesh): 8 s on 16 vCPUs (AMD EPYC).", "HSE06+SOC single point (2 atoms, 4×4×4 k-mesh): 13 s on 16 vCPUs (AMD EPYC).", "Together these used 7.7 vCPU-minutes."]}}